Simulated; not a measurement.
{"formula": "Cu2GaAlSe4", "space_group": "I-42m", "property": "band gap under pressure", "method": {"name": "r²SCAN, from cells of slightly less and more volume with the shape and atoms relaxed, at 0 K", "program": "dft", "known_error": "In our tests of r²SCAN on nine mostly stiff crystals without moments, the gap's dE/d ln V was on average 1.0 eV from the measured one and its dE/dP 7 meV per GPa, though a soft crystal's error per GPa can be many times that."}, "notes": ["The remaining notes are on the crystal's structure and ground state.", "r²SCAN puts Cu's and Ag's filled d levels too high, so such a compound's gap is typically 0.6 to 1.1 eV too narrow, and can close."], "structure": {"cell": {"a": 5.542, "c": 11.294}, "sites": [["Cu", "4d", 0, 0.5, 0.25], ["Ga", "2a", 0, 0, 0], ["Al", "2b", 0, 0, 0.5], ["Se", "8i", 0.2481, 0.2481, 0.3728]], "relaxed_in": "r²SCAN", "starting_structure": "a calculated one from the Alexandria database"}, "values": {"gap_slope_with_pressure_meV_per_GPa": 61.5, "gap_slope_with_log_volume_eV": -4.41, "least_direct_gap_slope_with_log_volume_eV": -4.41, "hydrostatic_bulk_modulus_GPa": 71.7}, "ground_state": {"method": "r²SCAN", "program": "dft", "energy_above_hull_meV_per_atom": 13, "band_gap_eV": 0.62, "magnetic_order": "none"}, "notes_on_the_results": {"notes": ["With 2% less and more volume (steps of 0.02 in ln V), and the shape and atoms relaxed, the pressure changes by +1.50 and −1.36 GPa, which is a bulk modulus of 71.7 GPa. Each 1% of volume changes a by 0.33% and c by 0.35%.", "The r²SCAN gap changes by +89 meV when squeezed and by −87 meV when stretched, so dE/d ln V is −4.41 eV and dE/dP is 61.5 meV per GPa.", "The gap stays direct, so the least direct gap has nearly the same slope.", "The remaining notes are on the crystal's structure and ground state.", "Another structure of this formula, one from the Materials Project in space group I-4, lies 12 meV per atom below the crystal."]}, "run_times": {"this_property": ["r²SCAN relaxation in a fixed cell, 5 runs (8 atoms, 245 k-points): from 18 s (1 step) to 51 s (2 steps) on 4 vCPUs (AMD EPYC), summing to 2.6 min.", "r²SCAN single point with band energies, 3 runs (8 atoms, 147 k-points, bands at 40 k-points): 14 to 16 s each on 4 vCPUs (AMD EPYC), summing to 45 s.", "Together these used 13 vCPU-minutes."]}}